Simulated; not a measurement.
{"formula": "C10H12Cl2O4", "space_group": "P2_1/c", "property": "band gap", "method": {"name": "HSE06, without phonons or spin–orbit coupling, but for the values that name the coupling", "program": "dft", "known_error": ""}, "notes": ["Coordinates of k are in the reciprocal axes of the conventional cell."], "structure": {"cell": {"a": 13.525, "b": 5.362, "c": 7.751, "beta": 98.11}, "sites": [["C", "4e", 0.0134, 0.1179, 0.0415], ["C", "4e", 0.0917, 0.1602, 0.1665], ["C", "4e", 0.1648, 0.5269, 0.7408], ["C", "4e", 0.3105, 0.5854, 0.942], ["C", "4e", 0.3589, 0.0279, 0.6089], ["H", "4e", 0.0344, 0.7747, 0.5014], ["H", "4e", 0.1048, 0.1526, 0.7173], ["H", "4e", 0.2786, 0.7655, 0.9692], ["H", "4e", 0.3055, 0.0708, 0.6971], ["H", "4e", 0.3638, 0.6111, 0.8502], ["H", "4e", 0.4169, 0.5955, 0.172], ["O", "4e", 0.1679, 0.7463, 0.7013], ["O", "4e", 0.2323, 0.0782, 0.3642], ["Cl", "4e", 0.4212, 0.1833, 0.0708]], "relaxed_in": "r²SCAN+rVV10", "starting_structure": "a measured one from the Crystallography Open Database"}, "values": {"band_gap_eV": 3.52, "gap_type": "direct", "valence_top_at": "zone-boundary point k = (0.5, 0, 0)", "conduction_bottom_at": "zone-boundary point k = (0.5, 0, 0)", "least_direct_gap_eV": 3.52, "band_gap_with_spin_orbit_eV": 3.52}, "ground_state": {"method": "r²SCAN+rVV10", "program": "dft", "energy_above_hull_meV_per_atom": 247, "band_gap_eV": 2.76, "magnetic_order": "none"}, "notes_on_the_results": {"notes": ["The valence bands are as high at Γ, to within 0.01 eV.", "Spin–orbit coupling doesn't change the gap in r²SCAN on this structure, and so is taken not to change HSE06's.", "The remaining notes are on the crystal's structure and ground state.", "Its volume ends 7% smaller than in the measured structure from which it began. The calculation leaves out thermal and zero-point expansion."]}, "run_times": {"this_property": ["HSE06 single point with band energies (56 atoms, 18 k-points, bands at 6 k-points): 29 s on 16 vCPUs (AMD EPYC).", "r²SCAN single point, 2 runs (56 atoms): 6 s (18 k-points) and 14 s (80 k-points) on 16 vCPUs (AMD EPYC).", "r²SCAN single point with band energies, 2 runs (56 atoms, 18 k-points): 8 s (bands at 22 k-points) and 16 s (bands at 72 k-points) on 16 vCPUs (AMD EPYC).", "r²SCAN+SOC single point with band energies (56 atoms, 18 k-points, with a search for the band edges over many further k-points): 15 s on 16 vCPUs (AMD EPYC).", "Together these used 23 vCPU-minutes.", "Of these, the runs added for a study of the band edges with spin–orbit coupling (methods run: r²SCAN, r²SCAN+SOC) used 16 vCPU-minutes.", "A calculation may also rest on runs that weren't added for it."]}}